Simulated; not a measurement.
{"formula": "Ta3Ru5", "space_group": "Pbam", "property": "electric field gradients and quadrupole couplings", "method": {"name": "r²SCAN", "program": "dft", "known_error": "In our tests on 74 crystals, 83 quadrupole couplings of various elements lay typically 10% from the measured ones, and within 25% four times in five, though small ones can be far off."}, "notes": ["The gradients are for atoms at rest. Vzz is the tensor's principal value of largest size. A coupling is the size of eQVzz/h, for the isotope's tabulated quadrupole moment Q (Stone, IAEA, INDC(NDS)-0833, 2021). A site's number counts its element's sites in the structure's order.", "Spin–orbit coupling is left out, which can move the gradients at and beside Ta. In our tests it moved some heavy elements' by next to nothing, and Bi's in Bi₂Se₃ by over half."], "caution": "Some of these results are doubtful; see the notes after them.", "structure": {"cell": {"a": 5.407, "b": 10.481, "c": 4.298}, "sites": [["Ta", "2a", 0, 0, 0], ["Ta", "4h", 0.1507, 0.3578, 0.5], ["Ru", "2c", 0, 0.5, 0], ["Ru", "4g", 0.1276, 0.7642, 0], ["Ru", "4h", 0.1742, 0.1082, 0.5]], "relaxed_in": "r²SCAN", "starting_structure": "a guess, made by putting other elements into another crystal's structure, and relaxing or resizing it with learned potentials"}, "values": {"sites": {"Ta1": {"Vzz_1e21_V_per_m2": 14.0, "asymmetry": 0.47, "isotope": "181Ta", "quadrupole_coupling_size_MHz": 1074, "highest_NQR_line_MHz": 225}, "Ta2": {"Vzz_1e21_V_per_m2": 5.14, "asymmetry": 0.66, "isotope": "181Ta", "quadrupole_coupling_size_MHz": 394, "highest_NQR_line_MHz": 80.5}, "Ru1": {"Vzz_1e21_V_per_m2": 5.97, "asymmetry": 0.52, "Vzz_axis": "at 44° to its shortest bond (to Ta)", "isotope": "101Ru", "quadrupole_coupling_size_MHz": 66.4, "highest_NQR_line_MHz": 19.0}, "Ru2": {"Vzz_1e21_V_per_m2": -4.87, "asymmetry": 0.67, "Vzz_axis": "towards a neighbouring Ru", "isotope": "101Ru", "quadrupole_coupling_size_MHz": 54.2, "highest_NQR_line_MHz": 15.1}, "Ru3": {"Vzz_1e21_V_per_m2": -5.64, "asymmetry": 0.7, "Vzz_axis": "at 44° to its shortest bond (to Ta)", "isotope": "101Ru", "quadrupole_coupling_size_MHz": 62.7, "highest_NQR_line_MHz": 17.4}}}, "ground_state": {"method": "r²SCAN", "program": "dft", "energy_above_hull_meV_per_atom": 0, "magnetic_order": "none"}, "notes_on_the_results": {"notes": ["By Löwdin's projections, Ru1's d orbitals hold 7.33 electrons, and dxy + dx²−y² − (dxz + dyz)/2 − dz² is +0.06, with z along the axis of Vzz; Ru2's d orbitals hold 7.30 electrons, and dxy + dx²−y² − (dxz + dyz)/2 − dz² is −0.03, with z along the axis of Vzz; Ru3's d orbitals hold 7.36 electrons, and dxy + dx²−y² − (dxz + dyz)/2 − dz² is −0.06, with z along the axis of Vzz. These counts move charge from anions to cations, so they compare only between sites with like neighbours, and to about 0.03 electron. A positive imbalance makes Vzz more positive, but uneven p orbitals, which aren't counted, often outweigh it.", "At Ta1 and Ta2, a coarser mesh of k-points may change the gradient by up to a quarter, or by 0.04 × 10²¹ V/m² where it is small."]}, "run_times": {"this_property": ["r²SCAN single point with electric field gradients, 2 runs (16 atoms): 19 s (378 k-points) and 35 s (792 k-points) on 16 vCPUs (Intel Xeon).", "r²SCAN single point (16 atoms, 378 k-points): 23 s on 16 vCPUs (Intel Xeon).", "Together these used 21 vCPU-minutes."]}}